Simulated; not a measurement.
{"formula": "Y3Sc2Al3O12", "space_group": "Ia-3d", "property": "relaxed structure and ground state", "method": {"name": "rev-vdW-DF2", "program": "VASP 6.6.1", "in_general": "The crystal is relaxed with density functional theory in VASP, a plane-wave PAW code, using rev-vdW-DF2, a nonlocal van der Waals functional, with spin. DFT starts from a learned potential's guess (PET-MAD or PET-OMat) where that lies near the starting structure, and from the starting structure too where the guess goes far. A few collinear magnetic orders are tried wherever a moment survives, and the relaxation keeps the starting symmetry unless such an order lowers it. All this is at 0 K, for perfectly ordered crystals, without zero-point energy, spin–orbit coupling or a Hubbard U. VASP gives the energies, forces and stresses, and our own optimiser moves the atoms and the cell, with the stress corrected for the finite cutoff."}, "structure": {"cell": {"a": 12.355}, "sites": [["Y", "24c", 0.125, 0, 0.25], ["Sc", "16a", 0, 0, 0], ["Al", "24d", 0.375, 0, 0.25], ["O", "96h", 0.0311, 0.0573, 0.6565]], "relaxed_in": "rev-vdW-DF2", "starting_structure": "a calculated one from the Materials Project", "before_relaxation": {"space_group": "Ia-3d", "cell": {"a": 12.447}, "sites": [["Y", "24c", 0.125, 0, 0.25], ["Sc", "16a", 0, 0, 0], ["Al", "24d", 0.375, 0, 0.25], ["O", "96h", 0.0313, 0.0565, 0.6568]]}}, "values": {"volume_Å3_per_atom": 11.79, "density_g_per_cm3": 4.43, "formation_energy_eV_per_atom": -3.608, "band_gap_eV": 4.39, "least_direct_gap_eV": 4.39, "magnetic_order": "none"}, "notes_on_the_results": {"notes": ["Relaxed Y₃Sc₂Al₃O₁₂: space group Ia-3d, 80 atoms in the primitive cell, 11.79 Å³ per atom, 4.43 g/cm³", "Neighbours: Y has 8 O (4 at 2.36 and 4 at 2.44 Å). Sc has 6 O at 2.10 Å [ScO₆ octahedron, angles 85 to 95°]. Al has 4 O at 1.78 Å [AlO₄ tetrahedron, angles 99 to 115°]. O has 1 Al at 1.78 Å, 1 Sc at 2.10 Å (Al–O–Sc 126°) and 2 Y at 2.36 and 2.44 Å. The shortest Y–Al distance is 3.09 Å, Y–Sc 3.45 Å, Sc–Al 3.45 Å, Y–Y 3.78 Å and Al–Al 3.78 Å.", "Formation energy: −3.608 eV per atom, from hcp Y (space group P6_3/mmc), hcp Sc (space group P6_3/mmc), fcc Al (space group Fm-3m) and O₂ molecules.", "Magnetism: no moments survive from a start with parallel spins.", "Band gap (rev-vdW-DF2): 4.39 eV, direct, at Γ."]}, "run_times": {"this_calculation": ["The learned potential PET-MAD, first guess at the structure, which DFT may not use (80 atoms): 20 s on 4 vCPUs (AMD EPYC).", "VASP, rev-vdW-DF2 single point, 2 runs (80 atoms): 13 min (3×3×3 k-mesh) and 13 min (2×2×2 k-mesh, spin-polarised, light settings) on 32 vCPUs.", "The learned potential PET-OMat, finite-difference Hessian to precondition DFT's relaxation (80 atoms): 16 s on 4 vCPUs (AMD EPYC).", "VASP, rev-vdW-DF2 relaxation (80 atoms, 2×2×2 k-mesh, 3 steps): 43 min on 32 vCPUs (AMD EPYC).", "VASP, rev-vdW-DF2 single point with band energies (80 atoms, 3×3×3 k-mesh, bands at 10 k-points): 17 min on 32 vCPUs (AMD EPYC).", "Together these used 46 vCPU-hours."]}}